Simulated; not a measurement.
{"formula": "CuCl", "space_group": "Pa-3", "property": "relaxed structure and formation energy", "method": {"name": "r²SCAN", "program": "dft", "known_error": "On oxides and halides in our tests, it missed measured formation enthalpies by 0.07 eV per atom and volumes by 1% on average. Its competing phases and elements may have used one too. Put on one zero, their energies agreed within 0.13 meV per atom in nine of ten, but about one magnetic run in fifty ended in another state."}, "notes": ["A learned potential took the relaxation's first steps, and DFT finished it. No distortion of lower symmetry was looked for, except any that an order of spins or orbitals brings, so the crystal may be unstable against one.", "The hull is built from a list of measured and predicted phases of these elements, in the same method. Most of those were relaxed by a learned potential and then loosely by DFT, which in a few left the potential's cell as it was.", "In our tests the cohesive energies of 22 transition metals missed by 0.4 eV per atom on average, and a compound carries its elements' errors in proportion.", "The formation energy is relative to fcc Cu and Cl₂ molecules.", "A real form can lie above another if it is made at high pressure or temperature. DFT can also misrank two forms, as r²SCAN puts rutile above anatase, and hcp Co above bcc.", "r²SCAN binds monovalent Cu in halides too weakly against divalent Cu and the metal, by 0.3 to 0.5 eV for each Cu atom in our tests against measurement. So it makes the real CuCl, CuBr and CuI unstable, and halides with less Cu too stable.", "r²SCAN puts Cu's and Ag's filled d levels too high, so such a compound's gap is typically 1 to 2 eV too narrow, and can close."], "structure": {"cell": {"a": 6.513}, "sites": [["Cu", "8c", 0.1188, 0.1188, 0.1188], ["Cl", "8c", 0.3432, 0.3432, 0.3432]], "relaxed_in": "r²SCAN", "before_relaxation": {"source": "a calculated one from the Materials Project", "space_group": "Pa-3", "cell": {"a": 6.511}, "sites": [["Cu", "8c", 0.1197, 0.1197, 0.1197], ["Cl", "8c", 0.3431, 0.3431, 0.3431]]}}, "values": {"formation_energy_eV_per_atom": -0.53, "energy_above_hull_meV_per_atom": 77, "cohesive_energy_eV_per_atom": 3.13, "band_gap_eV": 0.85, "gap_is_direct": true, "least_direct_gap_eV": 0.85, "density_g_per_cm3": 4.76, "volume_Å3_per_atom": 17.27, "magnetic_order": "none", "dimensions_of_bonding": 3, "is_polar": false, "nearest_neighbours_Å": {"Cu–Cl": 2.33}, "neighbours": {"Cu": "4 Cl (3 at 2.33 and 1 at 2.53 Å) and 1 Cu at 2.68 Å [CuCl₄, with angles of 91 and 120°]", "Cl": "4 Cu (3 at 2.33 and 1 at 2.53 Å)"}, "lowest_mixture_of_other_formulas": [{"formula": "Cu3Cl4", "space_group": "I-42m", "share_of_atoms": 0.875, "formation_energy_eV_per_atom": -0.693, "structure_is_from": "OQMD"}, {"formula": "Cu", "share_of_atoms": 0.125}], "energy_above_that_mixture_meV_per_atom": 77}, "measured": ["Measured on CuCl (γ): band gap 3.4 eV (direct).", "Measured on CuCl (zincblende, F-43m): band gap 3.4 eV.", "Measured on CuCl (F-43m): band gap 3.5 eV (direct, approximate).", "Measured on CuCl (sphalerite, F-43m): band gap 3.4 eV (4.2 K, direct).", "Measured on CuCl (γ, F-43m): band gap 3.39 eV.", "Measured on CuCl (F-43m): band gap 3.35 eV (bulk).", "Measured on CuCl (F-43m): cohesive energy 143 kcal/mol.", "Measured on CuCl (F-43m): cohesive energy 143 kcal/mol (four-coordinate structure).", "Measured on CuCl (F-43m): cohesive energy 3.16 eV per atom (heats of formation).", "Measured on CuCl (F-43m): density 4139 kg/m³.", "Measured on CuCl (cubic, F-43m): density 4.14 g/cm³ (298 K).", "Measured on CuCl (γ, zincblende, F-43m): density 4.14 g/cm³.", "Measured on CuCl (F-43m): formation enthalpy -137.2 kJ/mol.", "Measured on CuCl (F-43m): formation enthalpy -137 kJ/mol (298 K).", "Measured on CuCl (zincblende, F-43m): formation enthalpy -134.7 kJ/mol (298 K).", "Measured on CuCl (P63mc): volume 21.25 Å³/atom (diffraction)."], "notes_on_the_results": {"notes": ["Through its 4 Cl, Cu shares corners with 12 Cu (Cu–Cl–Cu 98 to 118°).", "Another structure of this formula, one from Alexandria in space group I4/m, lies 49 meV per atom below the crystal. That structure has a formation energy of −0.578 eV per atom and 22.4 Å³ per atom, and is listed with 8 atoms in its primitive cell. On its own mesh of k-points, that structure's gap is 1.1 eV in r²SCAN.", "The relaxed crystal is itself among the listed phases, one from the Materials Project, and the Materials Project or the COD lists a sample in its space group.", "No lower state came from starting with parallel or opposed spins.", "The band gap is direct, at Γ."]}, "run_times": {"relaxation_and_ground_state": ["r²SCAN single point, 4 runs (16 atoms): from 7 s (54 k-points, light settings) to 16 s (54 k-points, spin-polarised, light settings) on 4 vCPUs (AMD EPYC), summing to 47 s.", "r²SCAN relaxation (16 atoms, 5×5×5 k-mesh, 4 steps): 7 s on 16 vCPUs (AMD EPYC).", "r²SCAN single point with band energies, 2 runs (16 atoms, 5×5×5 k-mesh): 12 s (bands at 2 k-points) and 20 s (bands at 35 k-points) on 4 vCPUs (AMD EPYC).", "Together these used 7.1 vCPU-minutes."]}}